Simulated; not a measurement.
{"formula": "NaSr3MoO6", "space_group": "C2/c", "property": "band gap", "method": {"name": "HSE06, without phonons or spin–orbit coupling", "program": "dft", "known_error": "In our one test on a magnet of a 4d or 5d metal HSE06's gap was about 2 eV wider than the measured one, and in 44 magnetic insulators of 3d metals it missed by 0.7 eV on average."}, "notes": ["Those differ slightly, which adds to the error of any difference between the runs, and can by itself fail a check.", "The least direct gap is taken within one spin.", "HSE06's band edges were sought on its k-mesh, at points where the ground state's bands lie at or near their edges, and where its own levels pointed to a narrower gap. So a place that symmetry doesn't fix is usually taken from those bands, and is only rough.", "An atomic sphere holds only a third to three quarters of a 4d or 5d ion's spin.", "Coordinates of k are in the reciprocal axes of the conventional cell.", "The remaining notes are on the crystal's structure and ground state.", "The gap in r²SCAN+U may be too narrow, but a U on Mo or W can also open a gap in a crystal that is really a metal.", "r²SCAN+U can choose the wrong magnetic order, or give one to a crystal that really has none.", "A U can give moments to a compound with one d electron that really has none, as it does the metal SrVO₃, and VO₂, whose ions really pair.", "With a U, an order of the d orbitals can distort a crystal far more than it really does."], "caution": "Some of these results are doubtful; see the notes after them.", "structure": {"cell": {"a": 9.606, "b": 9.769, "c": 6.718, "beta": 91.95}, "sites": [["Na", "4e", 0, 0.7431, 0.25], ["Sr", "4e", 0, 0.3963, 0.25], ["Sr", "8f", 0.1743, 0.0706, 0.3949], ["Mo", "4c", 0.25, 0.25, 0], ["O", "8f", 0.0709, 0.1491, 0.0522], ["O", "8f", 0.1403, 0.4204, 0.9243], ["O", "8f", 0.2405, 0.1894, 0.727]], "relaxed_in": "r²SCAN+U (U = 2.7 eV on Mo)", "starting_structure": "a guess, made by putting other elements into another crystal's structure, and relaxing or resizing it with learned potentials"}, "values": {"band_gap_eV": 1.59, "gap_type": "indirect", "valence_top_at": "near k = (0, 0.5, 0)", "conduction_bottom_at": "zone-boundary point k = (0, 1, 0)", "least_direct_gap_eV": 1.62, "least_direct_gap_at": "near k = (0, 0.67, 0)", "sizes_of_the_largest_moments_within_atomic_spheres_μB": {"Mo": 0.51}}, "ground_state": {"method": "r²SCAN+U", "program": "dft", "energy_above_hull_meV_per_atom": 0, "band_gap_eV": 1.14, "magnetic_order": "ferromagnetic"}, "notes_on_the_results": {"notes": ["Both edges belong to the majority spin.", "HSE06 can hold up moments and open a false gap in a compound of a 4d or 5d metal that is really a metal, as many ruthenates and molybdates are.", "The remaining notes are on the crystal's structure and ground state.", "The crystal's relaxation began in space group R-3c with 22 atoms in the primitive cell, and didn't keep that symmetry."]}, "run_times": {"this_property": ["HSE06 single point with band energies (22 atoms, 3×3×3 k-mesh, bands at 7 k-points, spin-polarised): 95 s on 16 vCPUs (Intel Xeon).", "PBEsol+U single point (22 atoms, 12 k-points, spin-polarised): 8 s on 4 vCPUs (Intel Xeon).", "PBEsol+U single point (22 atoms, 12 k-points, spin-polarised): 4 s on 16 vCPUs (Intel Xeon).", "PBEsol+U search for the lowest filling of the orbitals (22 atoms, 12 k-points, spin-polarised, light settings): 3.2 min on 4 vCPUs (Intel Xeon).", "HSE06 single point with band energies (22 atoms, 3×3×3 k-mesh, bands at 7 k-points, spin-polarised): 7.5 min on 16 vCPUs (Intel Xeon).", "Together these used 2.7 vCPU-hours."]}}